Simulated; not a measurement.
{"formula": "FeSe", "space_group": "P4/nmm", "property": "quasiparticle band gap", "method": {"name": "G₀W₀ from r²SCAN, without phonons or spin–orbit coupling", "program": "VASP 6.6.1", "known_error": "In our tests on 16 magnetic insulators of 3d metals, G₀W₀ from r²SCAN missed the measured gap, mostly an optical one, by 0.35 eV on average and by 1.1 at worst, and was usually too narrow, but in one more, which r²SCAN leaves nearly without a gap, it was 2.3 eV too narrow."}, "notes": ["The remaining notes are on the crystal's structure and ground state.", "In square sheets of Fe in tetrahedra, r²SCAN gives moments that are too large, and often a gap. Real crystals with such sheets are mostly metals, with smaller moments or, as in FeSe and LiFeAs, no magnetic order.", "r²SCAN+rVV10 can choose the wrong magnetic order, or give one to a crystal that really has none."], "caution": "The crystal's structure or ground state is in some doubt; see the notes after the results.", "structure": {"origin_choice": 2, "cell": {"a": 3.91, "c": 5.496}, "sites": [["Fe", "2a", 0.75, 0.25, 0], ["Se", "2c", 0.25, 0.25, 0.2609]], "relaxed_in": "r²SCAN+rVV10", "starting_structure": "a measured one from the Crystallography Open Database"}, "values": {"band_gap_eV": null}, "ground_state": {"method": "r²SCAN+rVV10", "program": "our DFT code", "energy_above_hull_meV_per_atom": 0, "band_gap_eV": 0.62, "magnetic_order": "antiferromagnetic"}, "notes_on_the_results": {"notes": ["G₀W₀ gives no result, since VASP's run in r²SCAN ended with no gap, and so would screen the crystal as a metal. The ground state has a gap, so that run settled in another state.", "The remaining notes are on the crystal's structure and ground state.", "Its volume ends 7% larger than in the measured structure from which it began, which is beyond the usual error.", "Only estimates put some other structures of this formula higher, so one may still be lower. They rest partly on a stored DFT result in our DFT code's r²SCAN, shifted by a fit to the scale of our DFT code's r²SCAN+rVV10, and partly on structures that a learned potential relaxed, and DFT didn't.", "In its magnetic order, a distortion strains the crystal by up to 2.6%, which is averaged out in the structure that is given."]}, "run_times": {"this_property": ["VASP, ground state for G₀W₀, unfinished (8 atoms, 2×2×2 k-mesh): 79 s on 16 vCPUs (Intel Xeon)."]}}